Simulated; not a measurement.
{"formula": "HgCr2S4", "space_group": "Fd-3m", "property": "dielectric response", "method": {"name": "r²SCAN finite displacements for the vibrations and the Born charges, by forces and Berry phases, and HSE06 perturbation theory for the electronic permittivity, at 0 K, in its magnetic order", "program": "dft", "known_error": "In our tests of this method on magnetic insulators in which HSE06 gave a value, most of them with a U, the electronic permittivity was typically 5% from the measured one (12 crystals, whose mean errors reached 10%), and the static one typically 7% (15, many measured at room temperature, whose mean errors reached 21%)."}, "notes": ["The indices and the reflectance, at normal incidence, hold well below the gap and above the vibrations, and the polarisability is by Clausius and Mossotti's relation.", "Tensors have x along a and y in the plane of a and b, and a Born tensor is that of the atom at its site's listed position, with a row for each direction of the field.", "The listed frequencies are harmonic, at Γ and transverse, with each degenerate set given once. Stability away from Γ wasn't calculated.", "The values leave out spin–orbit coupling.", "The remaining notes are on the crystal's structure and ground state.", "r²SCAN can choose the wrong magnetic order, or give one to a crystal that really has none."], "caution": "Some of these results are doubtful; see the notes after them.", "values": {"static_permittivity": 12.6, "electronic_permittivity": 8.37, "ionic_permittivity": 4.19, "refractive_index": 2.89, "principal_refractive_indices": [2.893, 2.893, 2.893], "birefringence": 0.0, "reflectance_below_the_gap": 0.236, "electronic_polarisability_Å3_per_formula_unit": 23.1, "static_permittivity_tensor": [[12.6, 0, 0], [0, 12.6, 0], [0, 0, 12.6]], "electronic_permittivity_tensor": [[8.37, 0, 0], [0, 8.37, 0], [0, 0, 8.37]], "born_charges_e": [{"site": "Hg", "mean": 2.69}, {"site": "Cr", "mean": 2.26, "tensor": [[2.26, 0.69, 0.69], [0.69, 2.26, 0.69], [0.69, 0.69, 2.26]]}, {"site": "S", "mean": -1.8, "tensor": [[-1.8, -0.07, -0.07], [-0.07, -1.8, -0.07], [-0.07, -0.07, -1.8]]}], "infrared_active_frequencies_cm-1": [73, 234, 318, 358], "permittivity_that_each_adds": [1.88, 0.26, 1.66, 0.4], "other_optical_frequencies_cm-1": [64, 132, 207, 234, 252, 267, 293, 296, 303, 331, 375, 382], "highest_polar_longitudinal_frequency_cm-1": 376}, "measured": ["The measured electronic permittivity is about 7, at room temperature, by far-infrared reflectivity, on a polycrystal (Rudolf et al., arXiv:0707.3776, 2007).", "Measured: electronic permittivity 7 (normal cubic spinel, ceramic, 300 K, far-infrared reflectivity fit)."], "structure": {"origin_choice": 2, "cell": {"a": 10.295}, "sites": [["Hg", "8a", 0.125, 0.125, 0.125], ["Cr", "16d", 0.5, 0.5, 0.5], ["S", "32e", 0.2658, 0.2658, 0.2658]], "relaxed_in": "r²SCAN", "starting_structure": "a calculated one from the Materials Project"}, "ground_state": {"method": "r²SCAN", "program": "dft", "energy_above_hull_meV_per_atom": 0, "magnetic_order": "ferromagnetic"}, "notes_on_the_results": {"notes": ["Perturbation theory here doesn't take r²SCAN with spin, so the electronic permittivity is HSE06's, on the same structure. The DFT code puts the error of ε∞ from its k-points at 0.27, or 3.2% of its mean, which is within the 5% that we allow.", "Of the 4.19 that the ions add to the mean permittivity, 1.88 comes from the vibration at 73 cm⁻¹ (kinetic energy 47% Hg, 27% S and 26% Cr), 1.66 from that at 318 cm⁻¹ (51% Cr and 49% S) and 0.40 from that at 358 cm⁻¹ (64% S and 36% Cr). The polar vibrations' mean frequency, weighted by what each adds and taken over inverse squares, is 106 cm⁻¹.", "The lowest optical vibration's kinetic energy is 97% Hg, and the highest one's 100% S.", "Where the gap without exact exchange is narrow or closed, as it is here, HSE06's electronic permittivity can be far off.", "The structure's symmetry forbids piezoelectricity.", "For comparison, the crystal was relaxed again and calculated wholly in PBEsol, with a U of 2.8 eV on Cr. Its volume there is 1.6% smaller. Its gap on the k-mesh is then 0.34 eV. That gives a mean electronic permittivity of 11.28 and a static one of 14.5, with the lowest vibration at 65 cm⁻¹. That relaxation, and any run in PBEsol with phonons or Berry phases, count in this record's times, but not in its values.", "The remaining notes are on the crystal's structure and ground state.", "The gap depends on the magnetic order: on the k-points of the final runs in r²SCAN, an order with opposed spins at +12.2 meV per Cr has a gap about 0.8 eV wider than the given order's.", "Without a U, the gap in r²SCAN of a compound with moments on an open d shell can be several times too narrow."]}, "run_times": {"this_property": ["r²SCAN finite-difference Γ-point phonons with their ground state (14 atoms, 5×5×5 k-mesh, spin-polarised): 50 s on 16 vCPUs (AMD EPYC).", "r²SCAN single point with Berry-phase polarisation (14 atoms, 5×5×5 k-mesh, spin-polarised): 76 s on 4 vCPUs (Intel Xeon).", "r²SCAN single point with Berry-phase polarisation, 4 runs (14 atoms, 5×5×5 k-mesh, spin-polarised): 66 s to 2.2 min each on 16 vCPUs, summing to 7.6 min.", "HSE06 single point (14 atoms, 3×3×3 k-mesh, spin-polarised): 32 s on 16 vCPUs (AMD EPYC).", "HSE06 DFPT permittivity and Born charges with their ground state (14 atoms, 3×3×3 k-mesh, 6×6×6 k-mesh for the field's response in a reduced basis, 2×2×2 k-mesh for the exact exchange in that response, spin-polarised): 7.2 min on 32 vCPUs (AMD EPYC).", "PBEsol+U single point, 14 runs (14 atoms, spin-polarised): from 6 s (3×3×3 k-mesh, light settings) to 30 s (4×4×4 k-mesh) on 4 vCPUs (Intel Xeon), summing to 3.3 min.", "PBEsol+U search for the lowest filling of the orbitals, 2 runs (14 atoms, 2×2×2 k-mesh, spin-polarised, light settings): 5 s each on 4 vCPUs (Intel Xeon).", "PBEsol+U relaxation (14 atoms, 4×4×4 k-mesh, spin-polarised, 5 steps): 17 s on 4 vCPUs (Intel Xeon).", "PBEsol+U single point with band energies, 2 runs (14 atoms, 5×5×5 k-mesh, spin-polarised): 8 s (bands at 2 k-points) and 18 s (bands at 33 k-points) on 4 vCPUs (Intel Xeon).", "PBEsol+U DFPT Γ-point phonons, permittivity and Born charges with their ground state (14 atoms, 5×5×5 k-mesh, 10×10×10 k-mesh for the field's response in a reduced basis, spin-polarised): 3.5 min on 16 vCPUs (AMD EPYC).", "PBEsol+U DFPT permittivity and Born charges with their ground state (14 atoms, 8×8×8 k-mesh, 12×12×12 k-mesh for the field's response in a reduced basis, spin-polarised): 2.3 min on 32 vCPUs (AMD EPYC).", "Together these used 8.8 vCPU-hours."]}}